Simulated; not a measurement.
{"formula": "HgAs2", "space_group": "C2/m", "property": "surface energy and work function", "of": {"face": "(0 0 1)", "termination": "As, with Hg at 0.78 Å beneath it as cut"}, "method": {"name": "r²SCAN+rVV10 on a slab", "program": "dft", "known_error": "In our r²SCAN tests, work functions were 0.2 eV too low on average and up to 0.7 (37 faces of 16 crystals), and five elements' mean surface energies within 21% of measurement; compounds' are untested."}, "notes": ["The surface stress is rough: in our test on one face of a metal, it went from 0.8 to 1.9 N/m with the mesh and the thickness.", "Layers, chains or molecules can stay where the learned potential left them, with forces under the limit, so the outer atoms' moves are unsure.", "The cut breaks only long contacts, 10.2 Hg–As (3.37 Å) per nm², for the two new faces together.", "The slab is bare and stoichiometric. A learned potential (PET-OMat) chose its cut and starting positions, from which r²SCAN+rVV10 relaxed it. A reconstruction may have been missed, and no other thickness was tried.", "The values leave out spin–orbit coupling."], "structure": {"cell": {"a": 11.169, "b": 3.526, "c": 4.383, "beta": 112.46}, "sites": [["Hg", "2a", 0, 0, 0], ["As", "4i", 0.1919, 0, 0.8076]], "relaxed_in": "r²SCAN+rVV10", "starting_structure": "a calculated one from the Alexandria database", "slab": {"atoms": 12, "thickness_A": 16.2, "surface_cell": {"a": 3.53, "b": 5.86, "gamma": 72.5}}}, "values": {"surface_energy_J_per_m2": 0.22, "work_function_eV": 4.43, "tensile_surface_stress_averaged_over_directions_N_per_m": 0.1, "outer_atoms_move_out_from_slab_middle_A": {"As": 0.02}}, "ground_state": {"method": "r²SCAN+rVV10", "program": "dft", "energy_above_hull_meV_per_atom": 55, "magnetic_order": "none"}, "notes_on_the_results": {"notes": ["The remaining notes are on the crystal's structure and ground state.", "Another structure of this formula, one built by analogy with a form of CdAs₂, in space group I4_122, lies 17 meV per atom below the crystal."]}, "run_times": {"this_property": ["The learned potential PET-OMat, first guess at the structure, which DFT may not use (3 atoms): 9 s on 4 vCPUs (Intel Xeon).", "The learned potential PET-OMat, screening and relaxations of candidate slabs, 2 runs (at most 112 atoms): 47 s (1 face) and 2.8 min (13 faces) on 16 vCPUs (AMD EPYC).", "r²SCAN+rVV10 relaxation in a fixed cell, 3 runs (cell with vacuum): from 29 s (12 atoms, 121 k-points, 5 steps) to 1.9 min (42 atoms, 22 k-points, 10 steps) on 16 vCPUs, summing to 3.7 min.", "r²SCAN+rVV10 single point, 6 runs: from 12 s (3 atoms, 16×16×16 k-mesh) to 60 s (42 atoms, 48 k-points, cell with vacuum) on 16 vCPUs, summing to 3.2 min.", "Together these used 2.8 vCPU-hours.", "These runs were for 3 cuts of its faces together."]}}